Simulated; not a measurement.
{"step": "Ta(NH3)Br5* → Ta(NH3)Br4* + Br*", "face": "ε-TaN(10-11)", "about": "Part of a network of reactions for the thermal atomic layer deposition of TaN on itself. The slab was cut from the crystal at rev-vdW-DF2's lattice (a = 5.210, c = 2.913 Å), and is 9.2 Å thick, with its lowest 58% of atoms held and N outermost. In rev-vdW-DF2 it had the lowest surface energy of 12 endings with the film's own formula, of 4 low-index faces that aren't polar, each in its smallest cell. In rev-vdW-DF2's tests of this slab with Cl, CO and an adatom, a finer k-mesh than the energies' moved an energy of adsorption by up to 0.02 eV (0.7%), a wider cell (where the site was the same) by 0.006 eV (0.3%), and more held layers by 0.03 eV (1.1%), where the percentages are of those energies' mean size. Vibrations are taken on a rigid slab, so by the reduced mass the stretch of a bond to one of its N, other than H's, can be a quarter or more too low. The film is taken to be this form of the crystal, though it may grow in another, or be amorphous.", "method": "Plane-wave PAW DFT in our DFT code. rev-vdW-DF2 made the structures and vibrations, from starts that learned potentials proposed, and r²SCAN+rVV10, optB88-vdW and RPBE are single points on those structures. optB88-vdW is close kin to rev-vdW-DF2, so their agreement shows little, and RPBE has no dispersion, so it binds large fragments too weakly. A star marks what is adsorbed. Each fragment is alone in its cell on a clean face, where a film that grows is crowded and rough. Energies are electronic, with no zero-point energy unless they say so. The slab is Ta48N48, with its lowest 56 atoms held, in a cell of 1.12 nm² by 27.5 Å, with a dipole correction. Its k-mesh is 2×2 shifted for structures and 3×3 shifted for energies, which are extrapolated from a Gaussian smearing of 0.2 eV. Each energy had a search for lower electronic states. rev-vdW-DF2's also tested for a magnet, and the other methods have spin only where it found one. Wavenumbers are with the slab held still, so by the reduced mass the stretch of a bond to one of its atoms is too low, by up to about half where that atom is much the lighter. Reactants and products are each at their lowest found, and apart, from runs that aren't among those timed here. Atoms count as bonded within 1.22 times the sum of their covalent radii plus 0.1 Å, and hollows of different stacking aren't told apart.", "search": "The learned potential PET-MAD began 18 scans and 40 guesses with the bonds half made, and refined the lowest, which it also tried at 24 other places. Another learned potential climbed from 32 copies of the lowest tops. DFT tried 3 of the lowest paths, and a lower one may exist. Moves between sites and conformers are taken to be faster than the step. One calculator jumped between all these structures, which is the likely cause of any warning on its trajectory's energy.", "known_errors": ["Against 15 barriers of small molecules on Ru, Rh, Ir and NiAl, derived from measurements (three are those of functionals that match molecular beams, one of them RPBE), the mean absolute error was 0.41 eV (46% of the mean size) in rev-vdW-DF2, 0.50 (55%) in r²SCAN+rVV10, 0.35 (39%) in optB88-vdW and 0.16 (18%) in RPBE. On average rev-vdW-DF2 put the 7 from the gas 0.56 eV (77%) too low, the 5 splittings on the surface 0.29 eV (31%) too low and the 3 recombinations 0.28 eV (22%) too high. In rev-vdW-DF2, 29 differences between them of over 0.2 eV (0.87 on average) were 58% off, and 86% had the right sign. So rev-vdW-DF2 missed our pass mark (0.2 eV and 25%, with differences under 50% off and 85% right in sign). RPBE met it. Trends between faces are barely tested. No measured case had a halogen, a precursor or a large ligand, or was on Mo or a silicide.", "In all 26 whole reactions that were checked against tabulated enthalpies (of metal halides, carbonyls and RuO₄), all four methods put the way from the gaseous precursor to the film too far uphill, by a mean 1.6 to 1.9 eV a molecule (47% to 57% of the mean size). Their spread doesn't show this error, and how it's shared among the steps is unknown.", "A random 162 steps were searched again on PET-MAD alone, about three times as hard and from another seed. In rev-vdW-DF2 its top was over 0.1 eV lower (about 14% of a typical barrier) in 24, and that much higher in 11. Only 10 of the lower ones were converged saddles that lead to the products, and those were at most 0.5 eV lower.", "As a test of the program alone, VASP made r²SCAN+rVV10 single points on the same structures for 1099 steps of smaller fragments without spin. Its barriers differed from our DFT code's by a mean 0.004 eV (0.6% of their mean size), and by at most 0.03."], "outcome": "The top is a saddle that was converged on DFT's forces, with a negative curvature along its mode. DFT relaxations from its two sides gave the structures before and after it. Those could stop at 0.05 eV/Å, so either may be a shelf and no true minimum. The saddle's mode hardly changes the reacting Ta–Br distance, so it's mainly another motion, such as a turn, a slide or an approach to the slab.", "top_above_the_reactants_eV": {"rev-vdW-DF2": 0.07, "r²SCAN+rVV10": -0.02, "optB88-vdW": 0.06, "RPBE": -0.12, "range": "0.19 eV, of values near zero (0.09 eV without RPBE)"}, "reaction_energy_eV": {"rev-vdW-DF2": -3.5, "r²SCAN+rVV10": -3.74, "optB88-vdW": -3.44, "RPBE": -3.07, "range": "0.67 eV, 19% of their mean size (0.30 eV without RPBE)", "signs": "agree"}, "rates": {"about": "By transition-state theory, at kT/h over the highest in free energy of the top and the two sides, with no tunnelling, diffusion or count of equivalent paths. Where two fragments meet, a constant is per site, and is to be multiplied by both coverages. The adsorbate's atoms vibrate harmonically on a rigid slab, with imaginary modes and those under 50 cm⁻¹ raised to that, which understates the entropy of what is loosely bound.", "°C": [200, 300, 400], "forward": {"rev-vdW-DF2_zero_point_change_to_the_top_eV": -0.02, "rev-vdW-DF2_prefactor_over_the_top_at_300_°C_per_s": "1.1e+12", "log10_rate_constant_per_s": {"rev-vdW-DF2": [11.5, 11.6, 11.6], "r²SCAN+rVV10": [12.4, 12.3, 12.3], "optB88-vdW": [11.6, 11.7, 11.7], "RPBE": [13.0, 13.1, 13.1], "range": [1.5, 1.5, 1.5], "range_without_RPBE": [0.9, 0.7, 0.7]}}, "backward": {"rev-vdW-DF2_zero_point_change_to_the_top_eV": -0.02, "rev-vdW-DF2_prefactor_over_the_top_at_300_°C_per_s": "3.2e+12", "log10_rate_constant_per_s": {"rev-vdW-DF2": [-25.3, -18.7, -14.1], "r²SCAN+rVV10": [-26.9, -20.0, -15.2], "optB88-vdW": [-24.6, -18.1, -13.6], "RPBE": [-19.2, -13.4, -9.4], "range": [7.7, 6.6, 5.8], "range_without_RPBE": [2.3, 1.9, 1.6]}}}, "in_rev-vdW-DF2": {"apart": {"Ta(NH3)Br5*": "Ta to 1 Ta; Br to 1 Ta; Br to 2 Ta", "Ta(NH3)Br4*": "Ta to 1 N and 2 Ta; Br to 2 Ta; Br to 1 Ta (×2)", "Br*": "Br to 2 Ta"}, "along_the_path": {"before": {"eV_against_the_top_on_the_structures_mesh": -0.02, "parting_Ta1–Br3_Å": 2.84, "bonded": "Br to 2 Ta; Br to 1 Ta"}, "top": {"eV_against_the_top_on_the_structures_mesh": 0.0, "parting_Ta1–Br3_Å": 2.95, "bonded": "Br to 2 Ta; Br to 1 Ta"}, "after": {"eV_against_the_top_on_the_structures_mesh": -0.13, "parting_Ta1–Br3_Å": 3.79, "bonded": "Ta to 1 Ta; Br to 2 Ta (×2)"}}, "at_the_top": {"bonds_to_the_slab_Å": {"Br3–Ta(s)": [2.67, 2.94], "Br4–Ta(s)": [2.61]}, "own_bonds_Å": {"Ta1–Br2": 2.49, "Ta1–Br3": 2.95, "Ta1–Br4": 2.71, "Ta1–Br5": 2.48, "Ta1–Br6": 2.45, "Ta1–N7": 2.24}, "bader_charge_e": -0.64, "bader_charges_e": {"Ta1": 1.91, "Br2": -0.48, "Br3": -0.6, "Br4": -0.59, "Br5": -0.47, "Br6": -0.49, "N7": -1.15}, "work_function_eV": {"clean": 4.28, "with_it": 4.64}, "d_band_centre_of_the_bonded_atoms_when_clean_eV": 0.84, "moment_of_the_cell_μB": 0.59, "largest_move_of_a_slab_atom_Å": 0.08, "wavenumbers_cm-1": "10i 18 21 33 39 52 64 72 78 88 91 104 132 141 160 176 205 218 229 240 247 411 661 741 1274 1568 1587 2889 3357 3424", "structure_Å": "Ta1 0.00 0.00 3.19; Br2 0.05 1.86 4.84; Br3 -0.13 2.45 1.54; Br4 0.44 -2.35 1.90; Br5 0.40 -1.55 5.08; Br6 -2.38 -0.20 2.64; N7 2.17 0.35 2.75; H8 2.41 1.34 2.87; H9 2.75 -0.19 3.40; H10 2.43 0.08 1.77; Ta(s) -1.33 1.18 -0.83; Ta(s) 0.93 3.77 -0.52; Ta(s) 0.89 -1.38 -0.49"}}, "notes": ["In RPBE the top lies below the reactants or the products, so the barrier is only the rise to the higher of those."], "run_times": ["a search for a fragment's poses with the learned potential PET-MAD (106 atoms): 769 s on 16 vCPUs (Intel Xeon).", "a search for a step's saddles with the learned potential PET-MAD (106 atoms): 3,271 s on 16 vCPUs (Intel Xeon).", "rev-vdW-DF2 search for a saddle and its ends in our DFT code, with the learned potential PET-MAD choosing the steps, 2 runs (106 atoms): 1,043 to 11,767 s each on 16 vCPUs (AMD EPYC, Intel Xeon).", "rev-vdW-DF2 relaxation of a slab in our DFT code (96 atoms): 72 s on 16 vCPUs (AMD EPYC).", "rev-vdW-DF2 single point on a slab in our DFT code, with a search for lower electronic states, 2 runs (96 atoms): 88 to 674 s each on 16 vCPUs (AMD EPYC, Intel Xeon).", "r²SCAN+rVV10 single point on a slab in our DFT code, with a search for lower electronic states (96 atoms): 280 s on 16 vCPUs (AMD EPYC).", "optB88-vdW single point on a slab in our DFT code, with a search for lower electronic states (96 atoms): 127 s on 16 vCPUs (Intel Xeon).", "RPBE single point on a slab in our DFT code, with a search for lower electronic states (96 atoms): 103 s on 16 vCPUs (Intel Xeon).", "searches for saddles and their ends with a learned potential, and not DFT (106 atoms): 24 s on one shared H100.", "rev-vdW-DF2 single point on a slab in our DFT code, with a search for lower electronic states (106 atoms): 741 s on 32 vCPUs (AMD EPYC).", "r²SCAN+rVV10 single point on a slab in our DFT code, with a search for lower electronic states (106 atoms): 1,639 s on 32 vCPUs (AMD EPYC).", "optB88-vdW single point on a slab in our DFT code, with a search for lower electronic states (106 atoms): 410 s on 32 vCPUs (AMD EPYC).", "RPBE single point on a slab in our DFT code, with a search for lower electronic states (106 atoms): 547 s on 32 vCPUs (Intel Xeon).", "rev-vdW-DF2 force constants of an adsorbate by finite differences in our DFT code, 2 runs (106 atoms): 2,209 to 3,880 s each on 16 vCPUs (Intel Xeon)."]}